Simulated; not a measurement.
{"formula": "Ta2Pt3Se8", "space_group": "Pbam", "property": "point defect", "of": {"defect": "Ti on Ta's site"}, "method": {"name": "HSE06 supercell at one k-point, with the atoms held where r²SCAN left them after a search in PBEsol, and corrected for its size", "program": "VASP 6.6.1, with our DFT code for the band gap and the permittivities, our DFT code for the step to the valence-band top, and pydefect 0.10.1 for the correction", "known_error": "Only two deep acceptors' levels were checked, which were 0.06 and 0.13 eV deeper than measured. Any check of this hybrid's levels against measurement, here or in the notes, used r²SCAN's step from the supercell's highest filled level to the valence-band top. None was repeated with the hybrid's own step, which is used here. That step is calculated in our DFT code, and is taken to be the same in VASP."}, "notes": ["Charges from +1 to −1 were calculated, in a supercell of 78 atoms whose images lie 10.8 Å apart. There, at one mean-value k-point, away from Γ, VASP relaxed nine defect structures with PBEsol, and then, with r²SCAN, the best at each charge that the defect held. A relaxation stops, often at its first step in the second functional, once it is predicted to gain under 4 meV more in the first or 8 meV in the second, and that gain is counted. One that runs out of steps may have up to 50 meV left. The size correction (after Kumagai and Oba) uses a static permittivity of 11.7 to 18.6 by axis.", "Where Ti has a partly filled d or f shell, its levels are less sure, since its structures and spins come from semilocal functionals, and a hybrid too can misplace such a shell. This method has missed carriers that trap themselves on low-spin Co in its oxides, so it may miss one on Pt here, and a level near a band edge may in truth be deeper.", "This Ti has no valence electron left to give once the defect's charge is −1, so at +1 the further holes are on the host's atoms. Only the nearest neighbours are listed, so longer bonds may be left out."], "caution": "Some of these results are doubtful; see the notes after them.", "structure": {"cell": {"a": 11.07, "b": 15.297, "c": 3.587}, "sites": [["Pt", "2a", 0, 0, 0], ["Pt", "4g", 0.1441, 0.2778, 0], ["Ta", "4h", 0.2006, 0.8749, 0.5], ["Se", "4g", 0.0308, 0.8418, 0], ["Se", "4g", 0.2216, 0.9996, 0], ["Se", "4h", 0.0667, 0.3747, 0.5], ["Se", "4h", 0.2347, 0.7085, 0.5]], "relaxed_in": "r²SCAN", "starting_structure": "a calculated one from the Materials Project"}, "values": {"host_band_gap_eV": 1.17, "stable_charges": [0, -1], "further_charges_may_be_stable": true, "transition_levels": [{"charges": "0/-1", "above_valence_band_eV": null, "below_conduction_band_eV": null}]}, "ground_state": {"method": "r²SCAN", "program": "our DFT code", "energy_above_hull_meV_per_atom": 0, "magnetic_order": "none"}, "notes_on_the_results": {"notes": ["VASP then ran HSE06 on three of the defect's structures and on the perfect cell, with the atoms held. Those are the states that were stable in r²SCAN or might become so, with any other spin that lay lowest in PBEsol but that neither of the two could hold, and the hybrid hasn't tested any other charge. The valence-band top is the perfect cell's highest level, moved by HSE06's own step from its k-point to the true top, and the gap of 1.2 eV is HSE06's by our DFT code. These values leave out spin–orbit coupling, which narrows the ground state's gap by 0.05 eV. The step from the perfect cell's highest filled level to the valence-band top is 0.12 eV, by two HSE06 runs in our DFT code on r²SCAN's structures: the perfect supercell at its one k-point, and the crystal's own cell on a k-mesh. Having only one k-point shifts that level, usually downwards through the exact exchange, and counting the step from it cancels that error.", "A carrier is widely spread in the hybrid. In so small a cell its exchange with itself and the size correction then make its level too deep, so that isn't settled. In our tests such acceptors came out 0.15 to 0.35 eV deeper than measured.", "A charge of +1 isn't counted, since its last carriers are probably the band's own, which only so small a cell holds near the defect.", "As the Fermi level rises through the gap, the defect's charge seems to go from +1 to 0, then −1. (+1/0) isn't settled, and came out 0.10 eV above the valence-band top and 1.06 eV below the conduction-band bottom. (0/−1) isn't settled, and came out 0.17 eV above the valence-band top and 1.00 eV below the conduction-band bottom.", "At a charge of −1, it has 6 Se at 2.54 to 2.63 Å and 2 Pt at 2.89 Å, where Ta had 6 Se at 2.57 to 2.65 Å and 2 Pt at 2.90 Å. At a charge of 0, with one unpaired electron and 47% of the atoms' spin on three Pt, one Ti and four Se, it has 6 Se at 2.55 to 2.64 Å and 2 Pt at 2.90 Å, where Ta had 6 Se at 2.57 to 2.65 Å and 2 Pt at 2.90 Å. At a charge of +1, it has 6 Se at 2.57 to 2.63 Å and 2 Pt at 2.95 to 3.00 Å, where Ta had 6 Se at 2.57 to 2.65 Å and 2 Pt at 2.90 Å.", "At a charge of +1 and 0 a carrier has a wide orbital, which in so small a cell gains up to 0.07 eV too much by exchange with itself, so it may be bound that much less.", "The remaining notes are on the crystal's structure and ground state.", "At its size, the gap in r²SCAN is typically 20 to 40% too narrow, by our tests, and can be under half the real one."]}, "run_times": {"this_property": ["Our DFT code, r²SCAN single point (26 atoms, 20 k-points): 24 s on 4 vCPUs (AMD EPYC).", "Our DFT code, HSE06 single point with band energies (26 atoms, 24 k-points, bands at 2 k-points): 5.2 min on 32 vCPUs (AMD EPYC).", "Our DFT code, HSE06 single point (26 atoms, 24 k-points): 4.2 min on 32 vCPUs (AMD EPYC).", "Our DFT code, r²SCAN single point with band energies (26 atoms, 32 k-points, bands at 4 k-points): 42 s on 4 vCPUs (AMD EPYC).", "Our DFT code, r²SCAN DFPT Γ-point phonons, permittivity and Born charges with their ground state (26 atoms, 40 k-points, further k-points of its own for the field's response): 15 s on one H100 GPU.", "pydefect, finite-size charge corrections, 12 runs: 2 to 3 s each on 4 vCPUs (Intel Xeon), summing to 27 s.", "Our DFT code, HSE06 single point of the perfect supercell for the step to the valence-band top (78 atoms, 1 k-point): 1.7 min on 16 vCPUs (Intel Xeon).", "Our DFT code, HSE06 single point with band edges for the step to the valence-band top (26 atoms, 42 k-points): 2.8 min on 16 vCPUs (Intel Xeon).", "Its runs, timed or not, include those on the perfect crystal, and the semilocal search for the defect's structures."]}}